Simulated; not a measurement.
{"formula": "Ge2SiAs3", "space_group": "C2/m", "property": "point defect", "of": {"defect": "P on As's site", "site": ["As", "4i", 0.0385, 0, 0.3313]}, "method": {"name": "HSE06 supercell at one k-point, with the atoms held where r²SCAN+rVV10 left them after a search in PBEsol, and corrected for its size", "program": "VASP 6.6.1, with our DFT code for the band gap and the permittivities, and pydefect 0.10.1 for the correction"}, "notes": ["Charges from +2 to −2 were calculated, in a supercell of 48 atoms whose images lie 9.8 Å apart. There, at one mean-value k-point, away from Γ, VASP relaxed 15 defect structures with PBEsol, and then, with r²SCAN+rVV10, the best at each charge that the defect held. A relaxation stops, often at its first step in the second functional, once it is predicted to gain under 4 meV more in the first or 8 meV in the second, and that gain is counted. One that runs out of steps may have up to 50 meV left. The size correction (after Kumagai and Oba) uses a static permittivity of 10.0 to 13.4 by axis. Of three sites it is on the one that is lowest at a charge of 0, by 0.00 and 0.07 eV in PBEsol. Its other charges were started only there, and on another site its levels may differ.", "VASP then ran HSE06 on one of the defect's structures and on the perfect cell, with the atoms held. Those are the states that were stable in r²SCAN or might become so, and the hybrid hasn't tested any other charge. The valence-band top is the perfect cell's highest level, moved by r²SCAN's step from its k-point to the true top, and the gap of 1.1 eV is HSE06's by our DFT code.", "An electron that might trap itself beside it wasn't sought. Only the nearest neighbours are listed, so longer bonds may be left out."], "caution": "The crystal's structure or ground state is in some doubt; see the notes after the results.", "structure": {"cell": {"a": 16.115, "b": 3.741, "c": 9.607, "beta": 104.11}, "sites": [["Ge", "4i", 0.0685, 0, 0.0895], ["Ge", "4i", 0.2598, 0, 0.7049], ["Si", "4i", 0.371, 0, 0.5799], ["As", "4i", 0.0385, 0, 0.3313], ["As", "4i", 0.3406, 0, 0.3256], ["As", "4i", 0.3428, 0, 0.9547]], "relaxed_in": "r²SCAN+rVV10", "starting_structure": "a calculated one, made by putting other elements into a structure from the Materials Project or the Crystallography Open Database and relaxing it with the learned potential PET-OMat"}, "values": {"host_band_gap_eV": 1.1, "stable_charges": [0], "transition_levels": []}, "ground_state": {"method": "r²SCAN+rVV10", "program": "our DFT code", "energy_above_hull_meV_per_atom": 4, "magnetic_order": "none"}, "notes_on_the_results": {"notes": ["The defect is neutral at every Fermi level, with no level found in the gap. No positive state was found to be stable in the gap. No negative state was found to be stable in the gap.", "Counting from the valence-band top, the study from r²SCAN+rVV10's energies, in the same gap, has no level in the gap.", "At a charge of 0, it has 2 Si at 2.29 Å and 1 Ge at 2.39 Å, where As had 2 Si at 2.40 Å and 1 Ge at 2.49 Å.", "The remaining notes are on the crystal's structure and ground state.", "At its size, the gap in r²SCAN+rVV10 is typically 20 to 40% too narrow, by our tests, and can be under half the real one."], "on_the_method": {"known_error": "This sort of defect wasn't checked systematically, but donors' levels deeper than 0.1 eV were 0.3 eV from measured ones on average, and anion vacancies' 0.5 eV."}}, "run_times": {"this_property": ["Our DFT code, r²SCAN single point, 2 runs (12 atoms): 9 s (36 k-points) and 20 s (144 k-points) on 4 vCPUs (AMD EPYC).", "Our DFT code, r²SCAN single point with band energies (12 atoms, 96 k-points, bands at 140 k-points): 13 s on 16 vCPUs (AMD EPYC).", "Our DFT code, r²SCAN single point with band energies, 2 runs (12 atoms, 96 k-points): 17 s (bands at 14 k-points) and 18 s (bands at 15 k-points) on 4 vCPUs (AMD EPYC).", "Our DFT code, HSE06 single point with band energies (12 atoms, 60 k-points, bands at 6 k-points): 4.5 min on 16 vCPUs (Intel Xeon).", "Our DFT code, r²SCAN single point with band energies (12 atoms, 81 k-points, bands at 4 k-points): 16 s on 4 vCPUs (Intel Xeon).", "Our DFT code, r²SCAN DFPT Γ-point phonons, permittivity and Born charges with their ground state (12 atoms, 96 k-points, 432-point k-mesh for the density and further k-points of its own for the field's response): 5.2 min on 16 vCPUs (Intel Xeon).", "pydefect, finite-size charge corrections, 11 runs: 1 to 3 s each on 4 vCPUs, summing to 24 s.", "Its runs, timed or not, include those on the perfect crystal, and the semilocal search for the defect's structures."]}}